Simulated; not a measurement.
{"formula": "Cs3TlTe4", "space_group": "Immm", "property": "orbital make-up of the electronic states", "method": {"name": "r²SCAN+rVV10, with Löwdin's projections of the states", "program": "our DFT code", "known_error": "In our tests on 61 crystals, our DFT code and VASP agreed within 0.05 eV on a centre and 1 point on a share nine times in ten, but another choice of orbitals often changes a share by 10 to 60% of itself, and typically moves a centre by 0.1 eV, or by 0.3 for an early metal's d and 0.7 for a metal's p."}, "notes": ["Our DFT code projects the states on free atoms' orbitals, made orthogonal by Löwdin's method, and our own script averages over energy, so counts and shares are approximate.", "A shell's centre is the mean energy of the middle 80% of its filled states, over all its element's atoms, and its marks are the means around their 10% and 90% points. Its count includes its share of the bonds, so a formally empty shell has one too.", "Energies are from the valence-band top, and states are counted down to −17 eV. A shell may have gaps between its marks, so its centre is a mean and needn't be a level. Weight in a distant band can pull a mark far out, and the centre too.", "The shares of the highest filled and the lowest empty state are means over any states that are degenerate with them. Those within 0.3 eV can differ, since a flatter band nearby can outweigh that state.", "The rest of the states lies in shells that aren't named, such as most elements' outer s, or in no orbital, as between the atoms. Most metals' empty p shells aren't projected on, so their neighbours' counts and shares take in part of that weight.", "The empty d shell of Cs isn't projected on, so the other atoms' shares take in part of that weight.", "These states are calculated without spin–orbit coupling, which would split Cs 5p, Te 5p and Tl 6p."], "caution": "The crystal's structure or ground state is in some doubt; see the notes after the results.", "structure": {"cell": {"a": 5.594, "b": 6.98, "c": 20.513}, "sites": [["Cs", "2a", 0, 0, 0], ["Cs", "4j", 0.5, 0, 0.2983], ["Tl", "2c", 0.5, 0.5, 0], ["Te", "8l", 0, 0.3004, 0.3786]], "relaxed_in": "r²SCAN+rVV10", "starting_structure": "a calculated one from the Alexandria database"}, "values": {"filled_shells": {"Cs 5p": {"electrons_per_atom": 6.0, "centre_eV": -8.66, "lower_mark_eV": -8.9, "upper_mark_eV": -8.5}, "Tl 6s": {"electrons_per_atom": 1.9, "centre_eV": -5.19, "lower_mark_eV": -6.8, "upper_mark_eV": -1.2}, "Tl 6p": {"electrons_per_atom": 1.2, "centre_eV": null, "lower_mark_eV": null, "upper_mark_eV": -0.6}, "Te 5s": {"electrons_per_atom": 1.8, "centre_eV": -10.37, "lower_mark_eV": -11.7, "upper_mark_eV": -7.9}, "Te 5p": {"electrons_per_atom": 4.6, "centre_eV": -1.63, "lower_mark_eV": -4.1, "upper_mark_eV": -0.3}}, "shares_within_0.3_eV_of_the_valence_band_top_percent": {"Te 5p": 89, "Tl 6s": 4, "Te 5s": 1, "Tl 6p": 1, "the rest": 5}, "shares_within_0.3_eV_of_the_conduction_band_bottom_percent": {"Te 5p": 68, "Te 5s": 12, "Tl 6p": 11, "the rest": 9}, "shares_of_the_highest_filled_state_percent": {"Te 5p": 86, "Tl 6s": 7, "Te 5s": 2, "the rest": 4}, "shares_of_the_lowest_empty_state_percent": {"Te 5p": 64, "Te 5s": 13, "Tl 6p": 11, "the rest": 13}}, "ground_state": {"method": "r²SCAN+rVV10", "program": "our DFT code", "energy_above_hull_meV_per_atom": 91, "magnetic_order": "none"}, "notes_on_the_results": {"notes": ["Part of Tl 6p lies far down, among the s bands, which pull its lower mark down to −10.4 eV, and can pull its centre too, which comes out at −3.13 eV, so neither is given as a value.", "The highest energy at which Cs 5p holds most of the states is −8.35 eV, and the next band begins 2.25 eV above that.", "The remaining notes are on the crystal's structure and ground state.", "In r²SCAN+rVV10, a gap as narrow as this crystal's is often half the real one, or less."]}, "run_times": {"this_property": ["Our DFT code, r²SCAN+rVV10 single point with density of states (8 atoms, 6×6×6 k-mesh, 11×11×11 k-mesh for the density of states): 51 s on 16 vCPUs (Intel Xeon)."]}}